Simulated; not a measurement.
{"title": "A matched pair for the selective deposition of Rh: Rh(acac)₃, with SiMe₃(NMe₂) as the inhibitor, on Ru(0001) and on Si₃N₄", "precursor": "Rh(acac)₃ [tris(acetylacetonato)rhodium]", "inhibitor": "SiMe₃(NMe₂) [(dimethylamino)trimethylsilane]", "co-reactant": "H₂ [hydrogen]", "series": ["Selective deposition: each precursor, after SiMe₃(NMe₂) [(dimethylamino)trimethylsilane], on two surfaces. The first is bare Ru(0001), and the second is amorphous Si₃N₄ with 4.3 NH₂ and 4.3 NH per nm²"], "method": "Plane-wave PAW DFT, on periodic slabs. Learned potentials quenched any glass and proposed the poses and paths, and r²SCAN+rVV10 refined the lowest, so it gives the structures, bond lengths and charges. The other functionals' energies are single points on those structures, with hybrids only where the slab has a gap. A lower pose or path may exist, and only a few sorts of first reaction were searched. On a layer those were up to three sorts at what is left of the surface, and one attack on the inhibitor.", "known_errors": "Such calculations failed our test of whether they predict a measured selectivity. A kinetic rule, which we fixed beforehand, turned their energies into a call of growth on one surface, on the other, or with no selectivity. It was right for 22 of 50 published cases (44%), where always saying “no selectivity” is right for 25. Of the 25 selective cases it got 6 and had 3 backwards, and it called 9 of the other 25 selective. Where all the functionals agreed it was right for 19 of 38. On 24 further cases it got 11, as does that same guess. This tests the slabs, the energies and that rule together, and says nothing of any one energy's accuracy. The simpler comparisons of rates that are given here weren't tested themselves, and neither they nor the methods' agreement should be read as a forecast of whether or where a film grows. Each surface is one small, ideal patch, which is taken to stay as it is. A rate is that of the most reactive site that was found, however scarce, so a face with few such sites can seem as reactive as one with many. Steps, grain boundaries, dirt, later reactions, the precursor's decomposition in the gas and the growth of nuclei are left out, so a ratio of first steps' rates isn't a film's selectivity. This method's transition states missed our check against measurements: r²SCAN+rVV10 put 18 of 19, mostly of small molecules on silicon and metals, lower against the gas than experiments do, and was off by 0.38 eV on average (76% of their mean size, or 3.7 decades in a rate at 250 °C), and rev-vdW-DF2 by 0.30 eV (59%). A second check judged r²SCAN+rVV10's mean errors by pass marks that we fixed beforehand. Its measurements are mostly of small molecules, and its desorptions mostly of weakly bound ones, near 200 K. The 55 free-energy barriers to desorption from metals were 22% off, mostly too high, which passes, but is no better than guessing one value for all (rev-vdW-DF2 was 30% off, mostly too low, and misses). Without Au and Ag r²SCAN+rVV10's error is 32%, which would miss. The 31 on bare oxides and graphite were 18% off, which passes (rev-vdW-DF2 was 29% off, and misses). The 20 prefactors of desorption were 1.5 decades off, mostly too high, which only just passes, but is no better than guessing one value for all. The 16 free-energy barriers to a first reaction on metals were 26% off, mostly too low, which misses (rev-vdW-DF2 was 26% off, mostly too low, and misses). The 14 free-energy barriers to a layer's decomposition on metals were 51% off, mostly too high, which misses, and is no better than guessing one value for all (rev-vdW-DF2 was 50% off, and misses). The worst was four times too high, in a perfect layer that left its fragments no free site, and 3 more layers gave no value. The 10 chances that a precursor reacts at a collision were 4.2 decades off, too high in 8, which misses, and is no better than guessing one value for all (rev-vdW-DF2 was 4.0 decades off, too high in 8, and misses). About half of those references are our estimates from the dose that saturates a face, whereas the calculation is for its best site. The 12 chances that H₂ or CH₄ reacts at a collision with a metal were 1.6 decades off, too high in 12, which passes (rev-vdW-DF2 was 1.0 decades off, too high in 10, and passes). The 43 full layers' densities were 27% off, which misses. On metals the outcome was right for 42 of 43 molecules that react on heating, and 18 of 27 that leave whole, which misses. Another 5 of its slowest cases hadn't ended. No rate was checked for a precursor of Mo, Ru or Hf, on a native oxide, or for any precursor on a layer. The Si₃N₄ slab isn't in its lowest form. The values here count from the slab as it was prepared, unless they say otherwise.", "definitions": "Energies are electronic ones, in eV, with no zero-point term. A binding energy, a top and a reaction energy count from the surface and the molecule apart, and are negative where they lie lower. A reaction's top is its highest saddle, or what stands in for one, and its products may lie higher still. Its barrier is that top above the whole molecule's bound state, as it's given. No barrier was searched between that state and the gas or a path's start, so the desorption barrier is taken as the binding's size. A reaction's values are those of the site where its path was followed, and its product may lie lower at another. A table of the fastest reaction's rates takes each method's own fastest at each temperature. But on a layer each reaction's way in from the gas was followed too, and gives the top where it's the harder step. A layer's loss counts from the intact layer, with any co-reactant apart. It's that of one of the better-held molecules, so a weaker one may go sooner, and the last ones later. A method that has no value for it is given r²SCAN+rVV10's in the fates. Those and the uptakes are a freshly dosed layer's, before any co-reactant. A star marks what is bound to the surface, and ·H a molecule or ligand that has taken up a hydrogen.", "rates": {"about": "Rates are by transition-state theory, from each named method's energies on r²SCAN+rVV10's structures, with a value for each temperature. The spread is the range of the methods' logarithms. rev-vdW-DF2 and optB88-vdW are close kin, so their agreement shows little. Gases are ideal, with their translation, rigid rotation, symmetry number and spin. Calculated vibrations are r²SCAN+rVV10's harmonic ones, of the whole molecule and of the surface's light atoms that it engages. A small imaginary one counts as real, and any under 50 cm⁻¹ is raised to that. Vibrations from the clean face are r²SCAN+rVV10's harmonic ones for the same sort of state without the inhibitor, so they leave out any entropy that crowding takes. Estimated vibrations come from a rule of ours, which turns a gas's rigid motions into soft vibrations and is fitted to calculated ones, so their prefactors are only typical ones. On 919 calculated states, most of them outside that fit, it misses the free energy's thermal part by 12% on average (about 13-fold in a rate at 280 °C), and by far more with bulky ligands, so it's shifted to match a like calculated state where there is one. Every site is taken to cover 0.2 nm², to match the calculated one, to ignore its neighbours and to trap each molecule that strikes it while it's empty. Desorption follows from that by detailed balance. “At once” marks a constant over kT/h, about 10¹³ s⁻¹, where this theory fails and no spread is given. A reaction's rate is how fast an unreacted site is converted for good, if that were its only reaction. A product can fall back until its by-product leaves, or until a further step uses it up, which is assumed to take a second. Only the time that a site spends unreacted is counted, so a rate can exceed that step's. A layer's group that leaves as a molecule counts as lost only once it's in the gas. An H atom that splits off an arriving molecule on a metal is assumed not to return. The rate includes the wait for a molecule, so it can't exceed the collisions, and methods that all reach that limit may still differ on the barrier. Tunnelling, other conformers and a weakly bound molecule's free gliding are left out, so the spread isn't the whole error. These are single steps on an ideal face, and not rates of growth.", "celsius": [150, 250, 350], "pressures_Pa": {"precursor": 10, "inhibitor": 100, "co-reactant": 100}}, "surfaces": {"Ru(0001)": {"is": "bare Ru(0001)", "work_function_eV": {"r²SCAN+rVV10": 5.14}}, "Si₃N₄": {"is": "amorphous Si₃N₄ with 4.3 NH₂ and 4.3 NH per nm²", "note": "This is one patch of 1.2 nm² of one glass, whose sites differ from each other and from other patches'. Its top has tetrahedra that share an edge, which may be unusually reactive.", "slab's_band_edges_from_the_vacuum_eV": {"r²SCAN+rVV10": {"highest_filled": -4.53, "lowest_empty": -0.76}, "HSE06-D3(BJ)": {"highest_filled": -5.15, "lowest_empty": -0.75}}}}, "precursor_on_the_clean_surfaces": {"Ru(0001)": {"cell": "1.57 nm², 100 atoms before the gas, 3×3 k-points and 540 eV", "doubts": ["Some of these results are doubtful; see the notes after them."], "whole_molecule": {"held_by": "2 bonds between its Rh and the face's Ru, 4 bonds between its O and the face's Ru and 3 bonds between its C and the face's Ru", "shortest_distances_Å": {"its Rh to the face's Ru": 2.57, "its O to the face's Ru": 2.07, "its C to the face's Ru": 2.21}, "its_most_stretched_bond": "Rh–O, by 109%", "bader_charge_of_the_bound_molecule_e": -1.23, "binding_energy_eV": {"r²SCAN+rVV10": -4.52, "rev-vdW-DF2": -3.51, "optB88-vdW": -3.39, "spread": "1.13 eV (25%)"}, "vibrations": "calculated", "desorption": {"log10_prefactor_per_second_at_250_C": 22.6, "log10_rate_constant_per_second": {"r²SCAN+rVV10": [-33.1, -22.4, -15.2], "rev-vdW-DF2": [-21.1, -12.7, -7.1], "optB88-vdW": [-19.6, -11.5, -6.1], "spread": [13.5, 10.9, 9.1]}}}, "fastest_reaction_by_r²SCAN+rVV10_at_250_C": {"equation": "Rh(acac)₃ → C₁₅H₂₀O₆Rh* + H*, by C–H scission", "doubts": ["Some of these results are doubtful; see the notes after them."], "sort": "scission of one of its C–H bonds", "lengths_at_its_top_Å": {"C–H, parting": 1.42}, "bader_charge_of_the_gas's_atoms_at_its_end_e": -1.48, "vibrations": "calculated and estimated", "log10_prefactor_per_second_at_250_C": 12.9, "notes_on_the_results": {"doubts": ["By r²SCAN+rVV10 at 250 °C its H could return within a second, so its rate holds only if that H is carried off.", "Its reaction energy is that of a lower form of the product, to which no way was calculated."]}}, "other_reactions": [{"equation": "Rh(acac)₃ → Rh(acac)₂* + acac*", "doubts": ["Some of these results are doubtful; see the notes after them."], "notes_on_the_results": {"doubts": ["Its top is a constrained structure, and no saddle.", "At 250 °C its product mostly falls back.", "On its path the molecule comes near its periodic image, so the values include that contact."]}}], "notes_on_the_results": {"doubts": ["The bound molecule comes within 2.8 Å of its periodic image, so its energy includes that contact.", "The bound molecule has a bond far longer than in the gas (Rh–O, by 109%), so it's only loosely called whole. Its binding, and the barriers that count from it, are those of a molecule that has already opened or partly come apart."]}}, "Si₃N₄": {"cell": "2.33 nm², 210 atoms before the gas, 1×1 k-points and 540 eV", "whole_molecule": {"held_by": "1 hydrogen bond between its O and the face's H", "shortest_distances_Å": {"its O to the face's H": 2.22}, "bader_charge_of_the_bound_molecule_e": -0.02, "binding_energy_eV": {"r²SCAN+rVV10": -1.1, "rev-vdW-DF2": -0.93, "optB88-vdW": -1.24, "HSE06-D3(BJ)": -1.22, "ωB97M-V": -1.19, "spread": "0.31 eV (28%)"}, "vibrations": "calculated", "desorption": {"log10_prefactor_per_second_at_250_C": 19.3, "log10_rate_constant_per_second": {"r²SCAN+rVV10": [7.5, 9.8, 11.3], "rev-vdW-DF2": [9.6, 11.5, 12.7], "optB88-vdW": [5.8, 8.4, 10.1], "HSE06-D3(BJ)": [6.0, 8.6, 10.3], "ωB97M-V": [6.4, 8.9, 10.6], "spread": [3.8, 3.1, 2.6]}}}, "fastest_reaction_by_r²SCAN+rVV10_at_250_C": {"equation": "N–H* + Rh(acac)₃ → N–Rh(acac)₂* + Hacac", "sort": "exchange of its acac with the face's N–H", "lengths_at_its_top_Å": {"N–H, parting": 1.01, "H–O, forming": 3.1, "Rh–N, forming": 2.79}, "reaction_energy_with_the_by_product_in_the_gas_eV": {"r²SCAN+rVV10": 1.22, "rev-vdW-DF2": 1.09, "optB88-vdW": 0.91, "HSE06-D3(BJ)": 0.97, "ωB97M-V": 1.15, "spread": "0.31 eV (25%)"}, "desorption_barrier_of_the_by_product_eV": {"r²SCAN+rVV10": 1.35, "rev-vdW-DF2": 1.12, "optB88-vdW": 1.31, "HSE06-D3(BJ)": 1.26, "ωB97M-V": 1.46, "spread": "0.34 eV (25%)"}, "vibrations": "calculated", "log10_prefactor_per_second_at_250_C": 12.3, "notes_on_the_results": {"doubts": ["A path with a saddle 0.23 eV lower was passed over, for its poorer product or its other stages."]}}}}, "inhibitor_on_the_clean_surfaces": {"Ru(0001)": {"cell": "1.01 nm², 64 atoms before the gas, 3×3 k-points and 510 eV", "whole_molecule": {"held_by": "1 bond between its N and the face's Ru", "shortest_distances_Å": {"its N to the face's Ru": 2.35}, "its_most_stretched_bond": "Si–N, by 5%", "bader_charge_of_the_bound_molecule_e": 0.03, "binding_energy_eV": {"r²SCAN+rVV10": -1.45, "rev-vdW-DF2": -1.1, "optB88-vdW": -1.15, "spread": "0.35 eV (24%)"}, "vibrations": "calculated", "desorption": {"log10_prefactor_per_second_at_250_C": 18.7, "log10_rate_constant_per_second": {"r²SCAN+rVV10": [1.7, 5.0, 7.2], "rev-vdW-DF2": [5.9, 8.4, 10.0], "optB88-vdW": [5.3, 7.9, 9.6], "spread": [4.2, 3.4, 2.8]}}}, "fastest_reaction_by_r²SCAN+rVV10_at_250_C": {"equation": "SiMe₃(NMe₂) → C₅H₁₄NSi* + H*, by C–H scission", "doubts": ["Some of these results are doubtful; see the notes after them."], "sort": "scission of one of its C–H bonds", "lengths_at_its_top_Å": {"C–H, parting": 1.45}, "bader_charge_of_the_gas's_atoms_at_its_end_e": -0.6, "vibrations": "calculated", "log10_prefactor_per_second_at_250_C": 12.0, "notes_on_the_results": {"doubts": ["Its reaction energy is that of a lower form of the product, to which no way was calculated."]}}, "log10_rate_of_the_fastest_reaction_per_site_per_second": {"r²SCAN+rVV10": [5.4, 5.3, 5.3], "rev-vdW-DF2": [5.4, 5.3, 5.1], "optB88-vdW": [5.4, 5.2, 4.7], "spread": [0.0, 0.1, 0.6]}, "other_reactions": [{"equation": "SiMe₃(NMe₂) → SiMe₃* + NMe₂*", "doubts": ["Some of these results are doubtful; see the notes after them."], "notes_on_the_results": {"doubts": ["No path was found.", "On its path the molecule comes near its periodic image, so the values include that contact.", "Its reaction energy is that of a lower form of the product, to which no way was calculated."]}}]}, "Si₃N₄": {"whole_molecule": {"held_by": "1 hydrogen bond between its N and the face's H", "shortest_distances_Å": {"its N to the face's H": 2.12}, "bader_charge_of_the_bound_molecule_e": 0.01, "binding_energy_eV": {"r²SCAN+rVV10": -0.71, "rev-vdW-DF2": -0.63, "optB88-vdW": -0.85, "HSE06-D3(BJ)": -0.76, "ωB97M-V": -0.79, "spread": "0.22 eV (31%)"}, "vibrations": "calculated", "desorption": {"log10_prefactor_per_second_at_250_C": 17.7, "log10_rate_constant_per_second": {"r²SCAN+rVV10": [10.6, 12.0, 12.9], "rev-vdW-DF2": [11.5, 12.8, "at once"], "optB88-vdW": [9.0, 10.7, 11.8], "HSE06-D3(BJ)": [10.0, 11.5, 12.5], "ωB97M-V": [9.7, 11.3, 12.3], "spread": [2.5, 2.1, null]}}}, "fastest_reaction_by_r²SCAN+rVV10_at_250_C": {"equation": "N–H* + SiMe₃(NMe₂) → N–SiMe₃* + HNMe₂", "sort": "exchange of its NMe₂ with the face's N–H", "lengths_at_its_top_Å": {"N–H, parting": 1.58, "H–N, forming": 1.1, "Si–N, forming": 2.41}, "barrier_eV": {"r²SCAN+rVV10": 1.38, "rev-vdW-DF2": 1.32, "optB88-vdW": 1.37, "HSE06-D3(BJ)": 1.37, "ωB97M-V": 1.45, "spread": "0.13 eV (9%)"}, "reaction_energy_with_the_by_product_in_the_gas_eV": {"r²SCAN+rVV10": -0.42, "rev-vdW-DF2": -0.34, "optB88-vdW": -0.43, "HSE06-D3(BJ)": -0.54, "ωB97M-V": -0.44, "spread": "0.20 eV (48%)"}, "desorption_barrier_of_the_by_product_eV": {"r²SCAN+rVV10": 0.5, "rev-vdW-DF2": 0.45, "optB88-vdW": 0.59, "HSE06-D3(BJ)": 0.53, "ωB97M-V": 0.55, "spread": "0.14 eV (28%)"}, "vibrations": "calculated", "log10_prefactor_per_second_at_250_C": 11.4}, "log10_rate_of_the_fastest_reaction_per_site_per_second": {"r²SCAN+rVV10": [-9.9, -8.2, -7.1], "rev-vdW-DF2": [-10.1, -8.4, -7.2], "optB88-vdW": [-8.0, -6.8, -5.9], "HSE06-D3(BJ)": [-9.2, -7.7, -6.6], "ωB97M-V": [-9.8, -8.1, -7.0], "spread": [2.1, 1.6, 1.3]}}}, "inhibitor_layers": {"Ru(0001)": {"form": "a layer of SiC₅H₁₄N from SiMe₃(NMe₂), held by C–Ru and N–Ru bonds (SiMe₃(NMe₂) → SiC₅H₁₄N* + ½ H₂)", "molecules_in_the_cell": 3, "molecules_per_nm2": 1.9, "height_Å": 5.4, "bonds_to_the_face": {"C–Ru": {"for_each_molecule": 3.0, "mean_Å": 2.33}, "N–Ru": {"for_each_molecule": 1.0, "mean_Å": 2.34}}, "share_of_the_face_hidden_from_above": 0.8, "widest_opening_from_above_Å": 1.8, "widest_opening_with_one_missing_Å": 7.6, "energy_of_adding_the_first_eV": {"r²SCAN+rVV10": -1.65, "rev-vdW-DF2": -1.35, "optB88-vdW": -1.29, "spread": "0.36 eV (22%)"}, "loss_by_heat": {"equation": "C₅H₁₄NSi* → CH₂* + C₄H₁₂NSi*", "doubts": ["Only the scission of one of each molecule's Si–C bonds was searched. Its other bonds may part far sooner.", "Some of these results are doubtful; see the notes after them."], "vibrations": "calculated and estimated", "log10_rate_of_crossing_its_top_per_molecule_per_second": {"r²SCAN+rVV10": [10.1, 10.6, 11.0], "rev-vdW-DF2": [10.3, 10.8, 11.1], "optB88-vdW": [9.4, 10.1, 10.5], "spread": [0.9, 0.7, 0.6]}, "notes_on_the_results": {"doubts": ["By r²SCAN+rVV10 at 250 °C its product mostly falls back, so its rate of crossing is an upper limit on its decomposing by this path.", "Another proposed path, which might be lower, came to nothing in DFT.", "In C₅H₁₄NSi* → CH₂* + C₄H₁₂NSi* nothing was followed to the gas. Its products were reached by no joined path, and may still lie far above their lowest places. So the molecule may decompose nearly as fast as it crosses that top.", "Its reaction energy is that of a lower form of the product, to which no way was calculated."]}}, "loss_by_H₂": {"equation": "C₅H₁₄NSi* + H₂ → SiMe₃(NMe₂) + H*", "doubts": ["Some of these results are doubtful; see the notes after them."], "reaction_energy_with_the_by_product_in_the_gas_eV": {"r²SCAN+rVV10": 0.61, "rev-vdW-DF2": 0.45, "optB88-vdW": 0.54, "spread": "0.16 eV (26%)"}, "vibrations": "calculated", "log10_rate_per_molecule_per_second": {"r²SCAN+rVV10": [-1.6, 2.5, 4.5], "rev-vdW-DF2": [1.6, 3.6, 3.9], "optB88-vdW": [2.0, 3.4, 3.5], "spread": [3.6, 1.1, 1.0]}, "notes_on_the_results": {"doubts": ["Its path passes through a minimum at -1.14 eV in r²SCAN+rVV10, and its rate includes the wait there, with another state's vibrations standing in for that minimum's.", "This is of H₂'s binding. The face has rearranged under the bound molecule, in that 2 of its Ru–C and 1 of its Ru–H bonds parted. The binding includes that, and no barrier to it was searched for.", "This is of H₂'s binding. The bound molecule has a bond far longer than in the gas (H–H, by 31%), so it's only loosely called whole.", "The layer is crowded, in that its weakest molecule gains 0.4 eV less than a lone one in r²SCAN+rVV10. Any one molecule's loss can relieve that, so a fast loss may only thin the layer."]}}}, "Si₃N₄": {"no_layer": "No layer was built, since by r²SCAN+rVV10 the whole molecule leaves within a second even at 100 °C, and no reaction that was found would leave a lasting product within an hour at 1 kPa and up to 400 °C."}}, "precursor_on_a_layer_with_one_molecule_missing": {"Ru(0001)": {"note": "These take the layer as given, though r²SCAN+rVV10 doesn't show it to stay at 150 or 250 or 350 °C.", "cell": "1.57 nm², with 142 atoms in the slab and its layer, 2×2 k-points and a cutoff of 540 eV", "not_searched": ["No further reaction was searched, since in the learned potential the precursor reacts freely with the face itself."], "whole_molecule": {"held_by": "bonding of its C to the face's Ru and bonding of its O to the face's Ru", "shortest_distances_Å": {"its O to the face's Ru": 2.11, "its C to the face's Ru": 2.14}, "height_of_its_Rh_above_the_undisturbed_layer's_highest_heavy_atom_Å": -1.3, "bader_charge_of_the_bound_molecule_e": -1.12, "binding_energy_eV": {"r²SCAN+rVV10": -2.1, "rev-vdW-DF2": -1.41, "optB88-vdW": -1.63, "spread": "0.69 eV (33%)"}, "vibrations": "estimated", "desorption": {"log10_prefactor_per_second_at_250_C": 22.8, "log10_rate_constant_per_second": {"r²SCAN+rVV10": [-4.6, 0.6, 4.2], "rev-vdW-DF2": [3.6, 7.3, 9.8], "optB88-vdW": [1.0, 5.2, 8.0], "spread": [8.2, 6.7, 5.6]}}}, "fastest_reaction_by_r²SCAN+rVV10_at_250_C": {"equation": "Rh(acac)₃ → C₁₅H₂₀O₆Rh* + H*, by C–H scission", "doubts": ["Some of these results are doubtful; see the notes after them."], "sort": "scission of one of its C–H bonds", "lengths_at_its_top_Å": {"C–H, parting": 1.42}, "vibrations": "from the clean face and estimated", "log10_prefactor_per_second_at_250_C": 13.1, "notes_on_the_results": {"doubts": ["Its saddle wasn't followed down to the reactants and the products.", "Its own way in had a hump, which isn't counted, since in the learned potential another pose gets to the face more easily. No path between the two was searched."]}}, "log10_rate_of_the_fastest_reaction_per_site_per_second": {"r²SCAN+rVV10": [4.1, 4.1, 4.0], "rev-vdW-DF2": [4.1, 4.1, 4.0], "optB88-vdW": [4.1, 4.1, 4.0], "spread": [0.0, 0.0, 0.0]}}}, "comparison": {"about": "These are calculated steps on ideal slabs, and no forecast of whether or where a film grows, even where the methods agree. A rule that we built on such steps called 22 of 50 published cases of selective deposition rightly (44%), where always saying “no selectivity” gets 25. What follows comes from the same states as the rates above. The precursor's uptake is how often an empty site gains it for at least a second. Where the bound molecule stays that long, every collision is assumed to count, less any that a calculated saddle before that state turns back. Otherwise it's the collisions times the chance of its likeliest reaction that leaves its central atom there. It has a range where a product can fall back or carry that atom off, or where the whole molecule, if it ignored its neighbours, would fill most sites but leaves within a second, as the further step that uses that state up takes a second or no time. Where r²SCAN+rVV10 has a by-product leave within that second, its calculated exit is the further step, and gives no range. By our own criterion the inhibitor stays where a lone molecule takes the layer's form within 100 s at 100 Pa, and then can't return to the gas within a second. A form that loses an H to a metal, or an acidic one to a bare metallic nitride's N or a metal's adsorbed O (whose hop to the metal is assumed), stays instead unless it's over 0.2 eV uphill in free energy, with that H adsorbed or gone as H₂ at 0.1 Pa, and always where we lack the H's energy. The layer is then taken to be complete, unless heat removes one of its molecules, or takes one over the top of a scission on a metal (other than a β hydrogen's), within a second, which may only thin it, and the precursor then has no rate. Nor has it where a form that wouldn't last crosses such a top, or loses one of two fragments other than H, sooner than it returns to the gas. Otherwise, where no form stays the surface is taken to be clean, though a few molecules may still break there, and where only another form does, whose layer wasn't calculated, the precursor has no rate. A layer is full by our own cut-off on what a further molecule gains, and a missing molecule's site is as it was before the inhibitor came. Further bonds, cross-links and reactions of a molecule's leftover ligands are left out, and only a few sorts of loss were searched. A form that has given off a by-product is assumed not to return, though on a hydroxylated oxide it might, by taking a neighbouring OH's proton.", "the_inhibitor's_fate": {"Ru(0001)": {"note": "These leave out a possible way of decomposing, which wasn't searched.", "r²SCAN+rVV10": ["thins or decomposes", "thins or decomposes", "thins or decomposes"], "rev-vdW-DF2": ["thins or decomposes", "thins or decomposes", "thins or decomposes"], "optB88-vdW": ["thins or decomposes", "thins or decomposes", "thins or decomposes"]}, "Si₃N₄": {"r²SCAN+rVV10": ["reacts too slowly to stay", "reacts too slowly to stay", "reacts too slowly to stay"], "rev-vdW-DF2": ["reacts too slowly to stay", "reacts too slowly to stay", "reacts too slowly to stay"], "optB88-vdW": ["reacts too slowly to stay", "reacts too slowly to stay", "reacts too slowly to stay"], "HSE06-D3(BJ)": ["reacts too slowly to stay", "reacts too slowly to stay", "reacts too slowly to stay"], "ωB97M-V": ["reacts too slowly to stay", "reacts too slowly to stay", "reacts too slowly to stay"]}}, "log10_of_the_precursor's_uptake_on_Ru(0001)_over_that_on_Si₃N₄": {"without the inhibitor": {"r²SCAN+rVV10": [15.3, 13.4, 12.3], "rev-vdW-DF2": [15.8, 14.1, 13.0], "optB88-vdW": [11.8, 10.7, 10.1], "spread": [4.0, 3.4, 2.9]}}, "at_250_C": {"the inhibitor": "By r²SCAN+rVV10, on Ru(0001) the inhibitor thins or decomposes, and on Si₃N₄ it reacts too slowly to stay. On Ru(0001) heat breaks up a better-held molecule of the layer in very roughly 10^-11 s (C₅H₁₄NSi* → CH₂* + C₄H₁₂NSi*, -0.7 eV), though its fragments may rejoin. What that leaves can differ from the calculated gap. On Ru(0001) H₂ removes a better-held molecule of the layer in about 10^-3 s (C₅H₁₄NSi* + H₂ → SiMe₃(NMe₂) + H*, +0.6 eV), which may only thin it, as it's crowded. What that leaves can differ from the calculated gap.", "without the inhibitor": "By r²SCAN+rVV10, on Ru(0001) the precursor binds by 4.5 eV and stays, and is assumed to be taken up at every collision, which is an upper limit, as any barrier on its way in is left out. On Ru(0001) its bound state already has a bond far longer than in the gas, and so is partly reacted. On Si₃N₄ the precursor is taken up by reacting (N–H* + Rh(acac)₃ → N–Rh(acac)₂* + Hacac), at about 10^-9 s⁻¹. On Si₃N₄ that reaction may have an easier way than the one that is given, so the rate may be too low. Its calculated uptake is at least tenfold faster on Ru(0001) by all 3 methods."}}, "run_times": {"about": "Measured hours of all the calculations that this pair draws on, most of which other records share. A card is a GPU.", "programs": ["dft", "dft", "PET-MAD-S 1.6.0", "dft-python", "simple-dftd3 1.7"], "r²SCAN+rVV10": {"core_hours": 3231.14}, "rev-vdW-DF2": {"core_hours": 244.19}, "optB88-vdW": {"core_hours": 224.71}, "HSE06-D3(BJ)": {"core_hours": 20.62, "card_hours": 0.03}, "ωB97M-V": {"core_hours": 117.86, "card_hours": 0.07}, "searches, and other runs": {"core_hours": 690.78, "card_hours": 0.22}}}